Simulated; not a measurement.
{"material": "amorphous Al₀.₆Ta₀.₄O₁.₉ on monolayer MoS₂", "family": "amorphous insulators on monolayer channels", "design": {"channel": "MoS2", "host": "Al", "guest": "Ta", "share": 0.4, "nitrogen": 0}, "what": "one periodic stack of amorphous Al₀.₆Ta₀.₄O₁.₉ and monolayer MoS₂, with two interfaces", "formula": "Al24Mo12Ta16H8O80S24", "method": "A stack is periodic, with one perfect trigonal prismatic sheet of 12 formula units between the two faces of a film of the insulator. The film was melted and quenched alone by the learned potential PET-MAD, with every mass set to 25 u, and four hydrogens on each face, which extra anions balance (two H₂O in an oxide). Restraints kept it within 21 Å, the anions apart, and each hydrogen on an anion near its face. That potential, with D3's dispersion, laid the sheet on the film and set the stack's height. Then r²SCAN+rVV10 relaxed its atoms for up to about eight steps at Γ, and r²SCAN at one other k-point lined up the sheet and the film's middle by the potentials at their atoms. The insulator's edges are medians over 6 cells of the glass alone, which PET-MAD quenched and r²SCAN relaxed. They are from PBE0 with 1/ε∞ of exact exchange, in one snapshot of PET-MAD's zero-point and 300 K vibrations. The sheet is cut from the 2H crystal, as r²SCAN+rVV10 relaxes that. Its edges are the free sheet's in HSE06, each moved as spin–orbit coupling moves r²SCAN's. The code is our DFT code, but for the crystal, the spin–orbit shifts and the glass's ε∞, which are VASP's.", "check_against_measurements": {"summary": "This method failed its check, against 20 barriers for holes by photoemission on MoS₂ and WS₂ of one or more layers. A change of insulator was 1.31 eV off (root mean square), where 0.5 was allowed and predicting no change gives 1.28. The values were 1.0 eV off, and the worst, one each of TiO₂ and ZnO, 2.5 eV. Three changes of channel on silica were 0.95 eV off, against 0.57. Six conduction edges by internal photoemission were from 0.4 eV too low to 1.4 eV too high. These figures are from before hydrogen was tethered to the anions in the melt. The channel's gap, which the barrier for electrons subtracts, is unchecked, as are the density, the permittivity and the bonds.", "properties": {}}, "caveats": ["The barriers rest on the dipoles of the film's faces, which the potential and the assumed amount of hydrogen set, and the standard errors leave that out. The potential feels no long-range field, and nothing keeps a film unpolarised. So a stack's barriers are for the film's middle, between faces whose own can differ by 2 eV. An insulator that is grown on a sheet may meet it quite differently, and its screening of the sheet's gap isn't included.", "A stack has a gap if r²SCAN gives it over 0.3 eV at its one k-point. The others are averaged in, and the mean is unsound if they are the majority.", "By our own rule, a cell is partly crystallised if its cations' strongest Bragg peak is over half a perfect crystal's. Glassy ones have 0.15 to 0.4 of it, and some lie between.", "The hybrid's gaps of these glasses can miss those of real films by about 2 eV either way. Silica's is 9.9 eV against a measured 8.9 (Afanas'ev and Stesmans, 2000).", "The quick quench leaves defects in some films, such as molecules of water, or silicon with under four anions."], "against_photoemission": "This very pair wasn't compared. In the check's Al₂O₃ on monolayer MoS₂, the insulator's conduction edge over the channel's valence edge is 0.31 eV above one group's measured value, and the barrier for holes is 0.61 eV below one group's measured value. In the check's Al₂O₃ on multilayer MoS₂, the barrier for holes is within 0.1 eV of the median of 2 series of measurements (whose values span 0.0 eV). In the check's Al₀.₇₁Hf₀.₂₉O₁.₆₅ on multilayer MoS₂, the barrier for holes is 0.25 eV below one group's measured value. This design may miss by another amount.", "this_stack": {"electron_barrier_ev": 1.729, "hole_barrier_ev": 2.67, "r2scan_gap_at_one_k_point_ev": 2.112}, "mean_of_all_stacks": {"electron_barrier_ev": 1.763, "hole_barrier_ev": 2.636, "percent_with_a_gap": 100.0}, "partly_crystallised": false, "strongest_bragg_peak_of_the_cations": 0.243, "closest_pair_across_without_hydrogen": {"atoms": "S–O", "angstrom": 2.96}, "hydrogens_on_no_anion": 0, "quench_ps": 13.8, "structure_from_learned_potential": {"lattice_angstrom": [[11.0, 0.0, 0.0], [-5.5, 9.526, 0.0], [0.0, 0.0, 24.491]], "sites_fractional": [["Mo", 0.154, 0.6576, 0.0585], ["S", 0.8212, 0.3244, 0.9949], ["S", 0.8228, 0.3263, 0.1221], ["Mo", 0.3206, 0.9902, 0.0584], ["S", 0.988, 0.6562, 0.9942], ["S", 0.9874, 0.6589, 0.1213], ["Mo", 0.1537, 0.1568, 0.0573], ["S", 0.8197, 0.8241, 0.9941], ["S", 0.8225, 0.8245, 0.1213], ["Mo", 0.321, 0.4907, 0.0589], ["S", 0.9871, 0.1583, 0.9942], ["S", 0.9887, 0.1585, 0.1213], ["Mo", 0.4878, 0.824, 0.0596], ["S", 0.1552, 0.4917, 0.9951], ["S", 0.1535, 0.491, 0.1219], ["Mo", 0.4882, 0.3242, 0.0586], ["S", 0.1551, 0.9905, 0.9937], ["S", 0.1508, 0.9888, 0.1199], ["Mo", 0.655, 0.6572, 0.0583], ["S", 0.3222, 0.325, 0.9949], ["S", 0.3198, 0.3226, 0.1216], ["Mo", 0.8219, 0.9913, 0.0583], ["S", 0.4873, 0.6577, 0.9962], ["S", 0.4895, 0.6572, 0.1222], ["Mo", 0.6559, 0.1588, 0.059], ["S", 0.3221, 0.8238, 0.9954], ["S", 0.32, 0.8245, 0.1226], ["Mo", 0.8218, 0.4913, 0.0582], ["S", 0.4886, 0.1572, 0.9954], ["S", 0.4882, 0.1578, 0.122], ["Mo", 0.9867, 0.8229, 0.0568], ["S", 0.6544, 0.4903, 0.9948], ["S", 0.6552, 0.4912, 0.1219], ["Mo", 0.9878, 0.3249, 0.0582], ["S", 0.6539, 0.9914, 0.9963], ["S", 0.6568, 0.9922, 0.1224], ["O", 0.6976, 0.0465, 0.3496], ["O", 0.8926, 0.3593, 0.6223], ["O", 0.8868, 0.0555, 0.7492], ["Al", 0.3242, 0.7094, 0.6243], ["Ta", 0.165, 0.896, 0.807], ["Al", 0.8432, 0.4193, 0.3065], ["Al", 0.6384, 0.0987, 0.2914], ["O", 0.5077, 0.1994, 0.5467], ["O", 0.3769, 0.6387, 0.2361], ["Al", 0.7617, 0.1034, 0.7304], ["O", 0.7172, 0.1033, 0.5598], ["O", 0.9993, 0.5679, 0.2895], ["O", 0.6334, 0.0509, 0.7838], ["Ta", 0.5257, 0.4784, 0.4171], ["O", 0.4216, 0.0771, 0.6976], ["Ta", 0.1188, 0.8687, 0.661], ["O", 0.1597, 0.8375, 0.7361], ["O", 0.1407, 0.2178, 0.8566], ["O", 0.8097, 0.2494, 0.2852], ["O", 0.4192, 0.3297, 0.252], ["Al", 0.079, 0.4176, 0.6152], ["O", 0.771, 0.4641, 0.6915], ["Ta", 0.2754, 0.3989, 0.8277], ["Ta", 0.0154, 0.5377, 0.8276], ["O", 0.1675, 0.3277, 0.6435], ["O", 0.7153, 0.5064, 0.4352], ["O", 0.136, 0.2435, 0.4519], ["Al", 0.2092, 0.0248, 0.4079], ["O", 0.1464, 0.292, 0.7574], ["O", 0.7488, 0.9375, 0.4353], ["Al", 0.6786, 0.9618, 0.6053], ["O", 0.2538, 0.8916, 0.3931], ["O", 0.6701, 0.0423, 0.6695], ["Al", 0.3787, 0.003, 0.2578], ["O", 0.7728, 0.8761, 0.6025], ["O", 0.0345, 0.3187, 0.5504], ["Ta", 0.0099, 0.9932, 0.3226], ["O", 0.3575, 0.5978, 0.6666], ["O", 0.4407, 0.8327, 0.72], ["Ta", 0.7516, 0.6141, 0.6765], ["Al", 0.6674, 0.8666, 0.3697], ["Ta", 0.8673, 0.482, 0.4433], ["O", 0.2079, 0.0883, 0.764], ["O", 0.5067, 0.1482, 0.2972], ["Al", 0.8404, 0.7761, 0.5753], ["Ta", 0.8932, 0.9282, 0.4678], ["Ta", 0.0439, 0.1049, 0.7933], ["O", 0.9744, 0.0488, 0.5257], ["O", 0.875, 0.0296, 0.8569], ["O", 0.1268, 0.4599, 0.8385], ["O", 0.5839, 0.2803, 0.766], ["O", 0.331, 0.4551, 0.3858], ["Al", 0.2491, 0.2307, 0.6285], ["O", 0.3965, 0.5281, 0.8786], ["Al", 0.4158, 0.783, 0.2749], ["Ta", 0.3492, 0.8818, 0.458], ["O", 0.2063, 0.1381, 0.3576], ["Al", 0.4729, 0.9613, 0.6703], ["O", 0.6168, 0.8032, 0.7892], ["O", 0.0852, 0.4745, 0.6869], ["O", 0.7819, 0.3044, 0.495], ["O", 0.3885, 0.3103, 0.6771], ["O", 0.5332, 0.0221, 0.4666], ["Al", 0.8615, 0.206, 0.3509], ["Al", 0.384, 0.6405, 0.3829], ["O", 0.1706, 0.5964, 0.5868], ["O", 0.3965, 0.3419, 0.7976], ["O", 0.9979, 0.6322, 0.3996], ["O", 0.7047, 0.4402, 0.2961], ["Al", 0.0933, 0.6866, 0.5511], ["O", 0.0177, 0.7767, 0.5914], ["O", 0.5412, 0.2453, 0.8681], ["O", 0.0383, 0.0446, 0.2492], ["Al", 0.3829, 0.2209, 0.5128], ["O", 0.5521, 0.8254, 0.893], ["O", 0.0219, 0.9407, 0.4152], ["Ta", 0.6688, 0.9489, 0.846], ["Al", 0.1822, 0.2799, 0.3849], ["O", 0.0126, 0.9199, 0.8203], ["O", 0.8332, 0.4088, 0.8521], ["O", 0.3717, 0.7319, 0.4419], ["O", 0.2384, 0.8229, 0.5198], ["Al", 0.9054, 0.4192, 0.6997], ["Al", 0.5303, 0.3223, 0.3005], ["O", 0.4896, 0.3398, 0.3682], ["O", 0.4993, 0.7818, 0.3355], ["O", 0.6879, 0.1213, 0.8776], ["O", 0.8276, 0.279, 0.7486], ["O", 0.9682, 0.5661, 0.5073], ["O", 0.3263, 0.542, 0.7662], ["O", 0.2673, 0.8352, 0.6422], ["O", 0.0626, 0.8574, 0.3193], ["Al", 0.1093, 0.2257, 0.5198], ["Ta", 0.4032, 0.2147, 0.7366], ["Ta", 0.6833, 0.2395, 0.8212], ["O", 0.8629, 0.3582, 0.3803], ["Al", 0.6153, 0.1515, 0.515], ["Al", 0.2146, 0.4343, 0.7051], ["O", 0.6044, 0.6267, 0.7091], ["O", 0.1071, 0.7293, 0.8497], ["O", 0.924, 0.7772, 0.6886], ["Ta", 0.121, 0.7104, 0.3353], ["O", 0.8307, 0.7614, 0.5045], ["O", 0.2784, 0.8286, 0.2812], ["O", 0.3063, 0.0801, 0.4665], ["O", 0.0128, 0.1937, 0.3499], ["O", 0.2843, 0.0639, 0.2234], ["O", 0.9808, 0.5534, 0.758], ["O", 0.2547, 0.2309, 0.5569], ["O", 0.8174, 0.8903, 0.3321], ["O", 0.5726, 0.6688, 0.4023], ["O", 0.5234, 0.9605, 0.2475], ["O", 0.3407, 0.0071, 0.8381], ["O", 0.7314, 0.6073, 0.6029], ["Ta", 0.4849, 0.6959, 0.7348], ["O", 0.165, 0.0495, 0.6479], ["O", 0.4472, 0.3878, 0.4812], ["Al", 0.8585, 0.2802, 0.5568], ["O", 0.4899, 0.8606, 0.6098], ["O", 0.2305, 0.6297, 0.3514], ["H", 0.2904, 0.5916, 0.2162], ["H", 0.1207, 0.0451, 0.2323], ["H", 0.3282, 0.1672, 0.2259], ["H", 0.4177, 0.4144, 0.2438], ["H", 0.4091, 0.0952, 0.858], ["H", 0.9181, 0.06, 0.8926], ["H", 0.4484, 0.6276, 0.8889], ["H", 0.5053, 0.3034, 0.8534]]}, "structure_after_r2scan": {"lattice_angstrom": [[11.0, 0.0, 0.0], [-5.5, 9.526, 0.0], [0.0, 0.0, 24.491]], "sites_fractional": [["Mo", 0.1765, 0.6009, 0.0535], ["S", 0.844, 0.268, 0.9897], ["S", 0.8436, 0.2683, 0.1174], ["Mo", 0.343, 0.9344, 0.0527], ["S", 0.01, 0.5993, 0.9887], ["S", 0.0096, 0.6018, 0.1166], ["Mo", 0.177, 0.1011, 0.052], ["S", 0.8424, 0.7675, 0.9891], ["S", 0.845, 0.7677, 0.1169], ["Mo", 0.3442, 0.4353, 0.0528], ["S", 0.0085, 0.101, 0.9893], ["S", 0.0114, 0.1012, 0.1166], ["Mo", 0.5106, 0.7683, 0.0538], ["S", 0.1764, 0.4343, 0.9896], ["S", 0.1776, 0.4347, 0.1172], ["Mo", 0.51, 0.2681, 0.0526], ["S", 0.1773, 0.9344, 0.9879], ["S", 0.1747, 0.933, 0.1153], ["Mo", 0.6771, 0.6013, 0.0536], ["S", 0.3442, 0.2692, 0.9883], ["S", 0.3428, 0.2675, 0.1158], ["Mo", 0.8438, 0.9343, 0.0536], ["S", 0.5123, 0.6033, 0.9901], ["S", 0.5105, 0.6008, 0.1175], ["Mo", 0.6772, 0.1017, 0.0535], ["S", 0.3427, 0.7664, 0.9901], ["S", 0.343, 0.7688, 0.1171], ["Mo", 0.8432, 0.4341, 0.0532], ["S", 0.5105, 0.1008, 0.9893], ["S", 0.5093, 0.1016, 0.1166], ["Mo", 0.0099, 0.7674, 0.0518], ["S", 0.6774, 0.4354, 0.9894], ["S", 0.6761, 0.4335, 0.1171], ["Mo", 0.0101, 0.2681, 0.0535], ["S", 0.6784, 0.9354, 0.9904], ["S", 0.6776, 0.9351, 0.1176], ["O", 0.6877, 0.0518, 0.3506], ["O", 0.8881, 0.3756, 0.6236], ["O", 0.8711, 0.082, 0.7496], ["Al", 0.318, 0.7249, 0.6259], ["Ta", 0.1555, 0.9253, 0.8047], ["Al", 0.8416, 0.4282, 0.3087], ["Al", 0.6344, 0.1075, 0.2918], ["O", 0.5012, 0.2064, 0.5486], ["O", 0.3768, 0.6444, 0.2375], ["Al", 0.746, 0.1304, 0.7319], ["O", 0.7128, 0.119, 0.5609], ["O", 0.9985, 0.5736, 0.2894], ["O", 0.6189, 0.0757, 0.7854], ["Ta", 0.5177, 0.4823, 0.4201], ["O", 0.4008, 0.0893, 0.7006], ["Ta", 0.1196, 0.8951, 0.6609], ["O", 0.1479, 0.8525, 0.7374], ["O", 0.1178, 0.2357, 0.8585], ["O", 0.8065, 0.2575, 0.2884], ["O", 0.42, 0.3388, 0.2507], ["Al", 0.073, 0.4327, 0.6183], ["O", 0.7834, 0.5079, 0.6862], ["Ta", 0.2598, 0.4153, 0.8305], ["Ta", 0.0132, 0.5715, 0.8317], ["O", 0.1652, 0.3479, 0.6463], ["O", 0.7059, 0.5131, 0.4389], ["O", 0.0828, 0.1948, 0.4597], ["Al", 0.2024, 0.0241, 0.4091], ["O", 0.1336, 0.316, 0.7612], ["O", 0.7533, 0.9534, 0.434], ["Al", 0.6664, 0.9839, 0.6103], ["O", 0.2508, 0.8951, 0.3949], ["O", 0.653, 0.0698, 0.6714], ["Al", 0.376, 0.0097, 0.2575], ["O", 0.7624, 0.9019, 0.6129], ["O", 0.0263, 0.323, 0.5537], ["Ta", 0.0052, 0.9995, 0.3243], ["O", 0.3504, 0.6153, 0.6686], ["O", 0.437, 0.8512, 0.7227], ["Ta", 0.7577, 0.6548, 0.6701], ["Al", 0.6623, 0.8743, 0.3699], ["Ta", 0.8639, 0.4967, 0.4445], ["O", 0.1792, 0.1055, 0.7605], ["O", 0.5022, 0.1564, 0.2974], ["Al", 0.8551, 0.8442, 0.5726], ["Ta", 0.9089, 0.9655, 0.466], ["Ta", 0.0235, 0.1228, 0.7949], ["O", 0.9709, 0.0337, 0.5428], ["O", 0.8528, 0.0386, 0.858], ["O", 0.1219, 0.4911, 0.8391], ["O", 0.5783, 0.3073, 0.7674], ["O", 0.3065, 0.4515, 0.3972], ["Al", 0.2518, 0.2552, 0.6335], ["O", 0.3797, 0.5535, 0.8794], ["Al", 0.4166, 0.791, 0.2748], ["Ta", 0.3502, 0.8922, 0.4597], ["O", 0.1987, 0.1455, 0.3631], ["Al", 0.4561, 0.9758, 0.6732], ["O", 0.6148, 0.8247, 0.7901], ["O", 0.0782, 0.493, 0.6896], ["O", 0.7792, 0.3199, 0.4969], ["O", 0.3818, 0.3291, 0.6852], ["O", 0.5327, 0.0385, 0.4659], ["Al", 0.8513, 0.2113, 0.3545], ["Al", 0.3755, 0.6435, 0.386], ["O", 0.1639, 0.6095, 0.5887], ["O", 0.3774, 0.3475, 0.806], ["O", 0.9846, 0.6417, 0.3971], ["O", 0.7028, 0.4486, 0.2992], ["Al", 0.0917, 0.7042, 0.5529], ["O", 0.0322, 0.805, 0.5919], ["O", 0.5379, 0.2736, 0.8711], ["O", 0.0428, 0.0633, 0.2526], ["Al", 0.373, 0.2234, 0.516], ["O", 0.5061, 0.8483, 0.8855], ["O", 0.0148, 0.9364, 0.4138], ["Ta", 0.647, 0.9684, 0.8452], ["Al", 0.163, 0.2743, 0.3944], ["O", 0.998, 0.9389, 0.8207], ["O", 0.8296, 0.4405, 0.8551], ["O", 0.3733, 0.743, 0.4441], ["O", 0.2443, 0.8338, 0.5222], ["Al", 0.9019, 0.4485, 0.7031], ["Al", 0.5276, 0.3321, 0.3005], ["O", 0.4827, 0.3531, 0.3676], ["O", 0.4923, 0.7851, 0.337], ["O", 0.6888, 0.1507, 0.8781], ["O", 0.8157, 0.3062, 0.751], ["O", 0.9695, 0.5854, 0.5068], ["O", 0.3291, 0.5571, 0.7675], ["O", 0.2646, 0.8499, 0.6461], ["O", 0.0653, 0.8693, 0.3189], ["Al", 0.0921, 0.2151, 0.5313], ["Ta", 0.3925, 0.2274, 0.744], ["Ta", 0.6814, 0.2709, 0.8247], ["O", 0.8595, 0.3675, 0.3831], ["Al", 0.6125, 0.1655, 0.5155], ["Al", 0.2102, 0.4558, 0.7084], ["O", 0.605, 0.6562, 0.7048], ["O", 0.1109, 0.7676, 0.8503], ["O", 0.9278, 0.8169, 0.6867], ["Ta", 0.1181, 0.7171, 0.335], ["O", 0.8317, 0.797, 0.5019], ["O", 0.2776, 0.8349, 0.2821], ["O", 0.293, 0.0833, 0.4691], ["O", 0.0004, 0.1953, 0.3567], ["O", 0.2822, 0.0699, 0.2222], ["O", 0.9769, 0.5786, 0.7616], ["O", 0.2536, 0.2467, 0.5608], ["O", 0.8121, 0.8969, 0.3315], ["O", 0.5604, 0.6696, 0.4036], ["O", 0.5218, 0.9688, 0.248], ["O", 0.3471, 0.0643, 0.8197], ["O", 0.7533, 0.6618, 0.5967], ["Ta", 0.4839, 0.7153, 0.7354], ["O", 0.1625, 0.0736, 0.6464], ["O", 0.4335, 0.3855, 0.4826], ["Al", 0.8533, 0.2958, 0.5593], ["O", 0.4814, 0.8773, 0.6115], ["O", 0.2215, 0.6341, 0.356], ["H", 0.2918, 0.597, 0.2168], ["H", 0.1242, 0.0636, 0.2347], ["H", 0.3271, 0.1731, 0.2241], ["H", 0.4183, 0.4234, 0.2426], ["H", 0.4053, 0.1278, 0.8502], ["H", 0.8941, 0.0675, 0.8941], ["H", 0.4229, 0.6552, 0.8863], ["H", 0.4972, 0.328, 0.8562]]}, "definitions": "The barrier for holes is the channel's valence edge less the insulator's, and that for electrons is the insulator's conduction edge less the channel's. By our own rule, the glass's valence edge passes over one filled level for every 20 anions, which in oxides usually puts it 0.2 to 0.7 eV under the highest, and with nitrogen can put it further. Its conduction edge passes over up to as many empty levels that are spread over fewer than ten atoms.", "run_times": ["r²SCAN and HSE06 on the channel in our DFT code, 2 runs (3 to 12 atoms): 8 to 30 s each on 16 vCPUs (AMD EPYC, Intel Xeon).", "melt, quench and vibrations of the glass with PET-MAD, 6 runs (110 atoms): 2,132 to 2,252 s each on 4 vCPUs (AMD EPYC).", "r²SCAN relaxation of the glass in our DFT code, 6 runs (110 atoms): 205 to 323 s each on 16 vCPUs (AMD EPYC, Intel Xeon).", "levels of the glass in our DFT code, once with HSE06 and twice with dielectric-dependent PBE0, 6 runs (110 atoms): 183 to 778 s each on 16 vCPUs (AMD EPYC, Intel Xeon).", "melt and quench of the film with PET-MAD, 16 runs (128 atoms): 789 to 2,928 s each on 4 vCPUs (AMD EPYC, Intel Xeon).", "relaxation of the sheet on the film with PET-MAD and D3, 16 runs (164 atoms): 311 to 569 s each on 4 vCPUs (AMD EPYC).", "r²SCAN+rVV10 relaxation of the stack in our DFT code, 16 runs (164 atoms): 71 to 203 s each on 16 vCPUs (AMD EPYC, Intel Xeon)."]}